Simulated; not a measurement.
{"formula": "AgAl5Te8", "space_group": "P-42m", "property": "Bader charges", "method": {"name": "r²SCAN+rVV10, with Bader's analysis of the density", "program": "our DFT code", "known_error": "In our tests on over 100 crystals, our DFT code's and VASP's mean charges of an element differed by 0.01 e in the median, and by about 0.3 e at most, in perchlorates, where our DFT code's match a calculation with all the electrons."}, "notes": ["Sites are numbered by element in the order of the structure's list, and are given only where an element's atoms differ by 0.05 e or more.", "A Bader charge is not an oxidation state: in a salt it's usually smaller, and in an alloy it also counts how the atoms share the space.", "Our own script averages the atoms' charges, and gives any maximum of the density on a bond between two like atoms of a non-metal or metalloid to those atoms.", "The values leave out spin–orbit coupling.", "The remaining notes are on the crystal's structure and ground state.", "r²SCAN+rVV10 puts Cu's and Ag's filled d levels too high, so such a compound's gap is typically 0.6 to 1.1 eV too narrow, and can close."], "caution": "The crystal's structure or ground state is in some doubt; see the notes after the results.", "values": {"mean_charges_e": {"Ag": 0.12, "Al": 1.97, "Te": -1.24}, "charges_of_unlike_sites_e": {"Te1": -1.35, "Te2": -1.14}, "mean_basin_volumes_Å3": {"Ag": 24.7, "Al": 8.8, "Te": 45.8}}, "structure": {"cell": {"a": 5.94, "c": 12.338}, "sites": [["Ag", "1a", 0, 0, 0], ["Al", "1b", 0.5, 0.5, 0.5], ["Al", "4m", 0, 0.5, 0.2516], ["Te", "4n", 0.2329, 0.2329, 0.3871], ["Te", "4n", 0.2696, 0.2696, 0.8716]], "relaxed_in": "r²SCAN+rVV10", "starting_structure": "a calculated one, made by putting other elements into a structure from the Materials Project or the Crystallography Open Database and relaxing it with the learned potential PET-OMat"}, "ground_state": {"method": "r²SCAN+rVV10", "program": "our DFT code", "energy_above_hull_meV_per_atom": 8, "magnetic_order": "none"}, "notes_on_the_results": {"notes": ["The remaining notes are on the crystal's structure and ground state.", "Another structure of this formula, one built by analogy with a form of AgIn₅Te₈, in space group C2, lies 6 meV per atom below the crystal."]}, "run_times": {"this_property": ["Our DFT code, r²SCAN+rVV10 single point with Bader charges (14 atoms, 100 k-points): 35 s on 4 vCPUs (AMD EPYC)."]}}